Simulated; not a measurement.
{"formula": "BaSe2F10", "space_group": "C2/c", "property": "Seebeck coefficient against doping and temperature", "of": {"carriers": "electrons"}, "method": {"name": "Boltzmann equation at a constant relaxation time, on r²SCAN's bands with spin–orbit coupling and without rVV10", "program": "The DFT code and BoltzTraP2 26.3.1", "known_error": "In our only tests with gaps over 1 eV in r²SCAN, on three oxides and TiCoSb, whose gaps reach 2.2 eV, it fell short of all 14 measured coefficients, typically by a third."}, "notes": ["BoltzTraP2 interpolated the bands from 242 k-points that symmetry leaves distinct, and misses further points near the edges by about 2 meV.", "Each mass is that of one parabolic band with as many electrons and the same conductivity or Seebeck coefficient.", "The values without an axis are for grains of all orientations side by side. In so low a symmetry the axes are the conductivity's principal ones, which are found anew at each doping and temperature.", "While one sign of carrier conducts, the coefficient depends on how the relaxation time changes with energy, and not on its length. The second set of values has scattering in proportion to the density of states, which in doped crystals missed measurements by more, nearly always falling short, and sometimes had the wrong sign.", "The highest power factor is sought among the dopings of 10¹⁷ to 10²¹ per cm³ that give the coefficient the carriers' own sign, and leave the Fermi level within 0.5 eV of the gap.", "Doping only moves the Fermi level in the static crystal's bands, which is crude at 10²¹ per cm³. Phonon drag and polarons are left out, and whether the crystal can be so doped or so heated isn't calculated.", "The remaining notes are on the crystal's structure and ground state.", "The gap of a halide in r²SCAN+rVV10 is typically 25 to 35% too narrow, by our tests."], "structure": {"cell": {"a": 16.616, "b": 4.703, "c": 10.054, "beta": 112.97}, "sites": [["Ba", "4e", 0, 0.0431, 0.25], ["Se", "8f", 0.1563, 0.4237, 0.5705], ["F", "8f", 0.058, 0.2469, 0.5496], ["F", "8f", 0.0783, 0.4422, 0.8786], ["F", "8f", 0.112, 0.2989, 0.1521], ["F", "8f", 0.1699, 0.0979, 0.4744], ["F", "8f", 0.1985, 0.2433, 0.7399]], "relaxed_in": "r²SCAN+rVV10", "starting_structure": "a guess, made by putting other elements into another crystal's structure, and relaxing or resizing it with learned potentials"}, "values": {"net_doping_per_cm3": [1e+18, 1e+19, 1e+20, 1e+21], "seebeck_coefficient_microvolt_per_K": {"300 K": [-681, -483, -288, -110], "600 K": [-750, -552, -354, -159], "900 K": [-780, -581, -383, -184]}, "seebeck_coefficient_with_scattering_by_density_of_states_microvolt_per_K": {"300 K": [-620, -422, -230, -83], "600 K": [-719, -521, -325, -142], "900 K": [-763, -564, -367, -173]}, "seebeck_coefficient_by_axis_microvolt_per_K": {"best conducting": {"300 K": [-693, -495, -300, -121], "600 K": [-756, -557, -359, -160], "900 K": [-777, -578, -380, -178]}, "second": {"300 K": [-674, -476, -280, -98], "600 K": [-743, -545, -347, -153], "900 K": [-776, -578, -380, -182]}, "third": {"300 K": [-668, -469, -274, -96], "600 K": [-747, -549, -351, -162], "900 K": [-790, -591, -393, -200]}}, "conductivity_over_relaxation_time_1e18_per_ohm_m_s": {"300 K": [0.0081, 0.08, 0.78, 6.3], "600 K": [0.0058, 0.058, 0.57, 5.0], "900 K": [0.0046, 0.046, 0.45, 4.1]}, "conductivity_over_relaxation_time_by_axis_1e18_per_ohm_m_s": {"best conducting": {"300 K": [0.011, 0.11, 1.1, 9.8], "600 K": [0.0089, 0.089, 0.88, 7.9], "900 K": [0.0071, 0.071, 0.7, 6.4]}, "second": {"300 K": [0.0069, 0.068, 0.66, 5.0], "600 K": [0.0046, 0.046, 0.45, 3.8], "900 K": [0.0036, 0.035, 0.35, 3.1]}, "third": {"300 K": [0.0059, 0.058, 0.56, 4.0], "600 K": [0.0038, 0.038, 0.38, 3.2], "900 K": [0.0031, 0.031, 0.31, 2.8]}}, "fermi_level_above_the_conduction_band_bottom_eV": {"300 K": [-0.14, -0.08, -0.02, 0.06], "600 K": [-0.35, -0.23, -0.11, 0.03], "900 K": [-0.57, -0.39, -0.21, -0.01]}, "conductivity_mass_in_electron_masses": {"300 K": [3.5, 3.5, 3.6, 4.5], "600 K": [4.9, 4.9, 5.0, 5.6], "900 K": [6.1, 6.1, 6.2, 6.8]}, "seebeck_mass_in_electron_masses": {"300 K": [4.3, 4.3, 4.3, 4.0], "600 K": [3.7, 3.7, 3.6, 3.3], "900 K": [3.1, 3.1, 3.0, 2.8]}, "highest_power_factor_over_relaxation_time_1e10_W_per_m_K2_s": {"300 K": 9.1, "600 K": 13, "900 K": 14}, "doping_at_that_power_factor_per_cm3": {"300 K": 4e+20, "600 K": 7e+20, "900 K": 9e+20}, "seebeck_coefficient_at_that_power_factor_microvolt_per_K": {"300 K": -169, "600 K": -184, "900 K": -190}, "gap_of_these_bands_eV": 5.27}, "ground_state": {"method": "r²SCAN+rVV10", "program": "dft", "energy_above_hull_meV_per_atom": 0, "magnetic_order": "none"}, "notes_on_the_results": {"notes": ["The bands have a gap of 5.27 eV, against a gap of 5.29 eV without spin–orbit coupling.", "Within 0.3 eV of their bottom, the conduction bands have minima at a point near k = (1, 0.31, 0) (2 valleys) and at a point near k = (0.99, 0.39, −0.5) (2 valleys, 0.15 eV higher). Here k is in the reciprocal axes of the conventional cell. Valleys with a barrier of under 15 meV between them count as one."]}, "run_times": {"this_property": ["r²SCAN single point (26 atoms, 36 k-points): 15 s on 4 vCPUs (AMD EPYC).", "r²SCAN single point (26 atoms, 108 k-points): 12 s on 16 vCPUs (AMD EPYC).", "r²SCAN single point with band energies, 3 runs (26 atoms, 36 k-points): from 9 s (bands at 15 k-points) to 17 s (bands at 66 k-points) on 16 vCPUs (AMD EPYC), summing to 37 s.", "r²SCAN+SOC single point with band energies, 4 runs (26 atoms, 36 k-points): from 33 s (bands at 30 k-points) to 81 s (bands at 108 k-points) on 16 vCPUs, summing to 3.7 min.", "BoltzTraP2, band interpolation and Boltzmann transport (26 atoms, 8 bands, 242 irreducible k-points): 4 s on 4 vCPUs (Intel Xeon).", "BoltzTraP2, band interpolation and search for valleys (26 atoms, 8 bands, 242 irreducible k-points): 2 s on 4 vCPUs (Intel Xeon).", "Together these used 74 vCPU-minutes."]}}